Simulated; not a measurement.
{"formula": "Mg5ScS6", "space_group": "C2/m", "property": "orbital make-up of the electronic states", "method": {"name": "r²SCAN, with Löwdin's projections of the states", "program": "our DFT code", "known_error": "In our tests on 61 crystals, our DFT code and VASP agreed within 0.05 eV on a centre and 1 point on a share nine times in ten, but another choice of orbitals often changes a share by 10 to 60% of itself, and typically moves a centre by 0.1 eV, or by 0.3 for an early metal's d and 0.7 for a metal's p."}, "notes": ["Our DFT code projects the states on free atoms' orbitals, made orthogonal by Löwdin's method, and our own script averages over energy, so counts and shares are approximate.", "A shell's centre is the mean energy of the middle 80% of its filled states, over all its element's atoms, and its marks are the means around their 10% and 90% points. Its count includes its share of the bonds, so a formally empty shell has one too.", "Energies are from the Fermi level, and states are counted down to −17 eV. A shell may have gaps between its marks, so its centre is a mean and needn't be a level. Weight in a distant band can pull a mark far out, and the centre too.", "Densities of states are of both spins, and are converged to about 5%, except beside narrow peaks and in dips. Those at the Fermi level are averaged over about 0.1 eV, so beside a steep edge they take in its tail.", "The rest of the states lies in shells that aren't named, such as most elements' outer s, or in no orbital, as between the atoms. Most metals' empty p shells aren't projected on, so their neighbours' counts and shares take in part of that weight.", "The d shell of Sc is wide enough to take in part of the neighbours' states, so its weight in the filled states and at the Fermi level can be too high.", "The remaining notes are on the crystal's structure and ground state.", "r²SCAN can give a metal moments that are too large, or that the real one lacks, and can choose the wrong order."], "caution": "The crystal's structure or ground state is in some doubt; see the notes after the results.", "structure": {"cell": {"a": 6.397, "b": 11.095, "c": 6.407, "beta": 109.42}, "sites": [["Mg", "2a", 0, 0, 0], ["Mg", "4g", 0, 0.3328, 0], ["Mg", "4h", 0, 0.1669, 0.5], ["Sc", "2d", 0, 0.5, 0.5], ["S", "4i", 0.2473, 0, 0.754], ["S", "8j", 0.2468, 0.1689, 0.2478]], "relaxed_in": "r²SCAN", "starting_structure": "a calculated one from the Alexandria database"}, "values": {"filled_shells": {"Sc 3d": {"electrons_per_atom": 1.9, "centre_eV": null, "lower_mark_eV": null, "upper_mark_eV": -0.1}, "S 3p": {"electrons_per_atom": 5.4, "centre_eV": -5.59, "lower_mark_eV": -7.5, "upper_mark_eV": -4.2}}, "states_at_the_fermi_level_per_eV_per_atom": 0.097, "mean_states_per_eV_per_atom_in_ranges_from_the_fermi_level": {"−1.5 to 0 eV": 0.055, "−0.3 to 0 eV": 0.27, "0 to 0.3 eV": 0.1, "0 to 1.5 eV": 0.39}, "shares_at_the_fermi_level_percent": {"Sc 3d": 78, "S 3p": 6, "the rest": 16}, "states_at_the_fermi_level_per_eV_per_atom_of_its_element": {"Sc 3d": 0.91, "S 3p": 0.011}}, "ground_state": {"method": "r²SCAN", "program": "our DFT code", "energy_above_hull_meV_per_atom": 78, "magnetic_order": "antiferromagnetic"}, "notes_on_the_results": {"notes": ["Part of Sc 3d lies far down, among the s bands, which pull its lower mark down to −10.7 eV, and can pull its centre too, which comes out at −3.50 eV, so neither is given as a value.", "Within 1.5 eV of the Fermi level the density of states, per eV and atom and averaged over about 0.1 eV, is highest (0.55) at +0.50 eV. Unaveraged, it is under 0.002, as in a gap or a very light band, from about −3.52 to −0.37 eV.", "The remaining notes are on the crystal's structure and ground state.", "In its magnetic order, a distortion strains the crystal by up to 0.2% and shifts atoms by up to 0.02 Å, which is averaged out in the structure that is given.", "The ground state's Fermi level lies about 0.4 eV above a gap of about 3.2 eV, with 2 electrons between them for every 24 atoms."]}, "run_times": {"this_property": ["Our DFT code, r²SCAN single point with density of states, with its SCF unconverged (24 atoms, 144 k-points, 847-point k-mesh for the density of states, spin-polarised): 5.1 min on 16 vCPUs (AMD EPYC).", "Our DFT code, r²SCAN single point with density of states (24 atoms, 144 k-points, 847-point k-mesh for the density of states, spin-polarised): 10 min on 32 vCPUs (Intel Xeon).", "Together these used 6.7 vCPU-hours."]}}